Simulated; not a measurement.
{"formula": "C14H24Cl2N4O10", "space_group": "P-1", "property": "relaxed structure and formation energy", "method": {"name": "r²SCAN+rVV10", "program": "dft", "known_error": "On molecular and organic crystals with hydrogen in our tests, none with a Hubbard U, it put 14 formation energies 0.1 eV per atom below their measured enthalpies, and made volumes 5% too small, on average. Its competing phases and elements may have used any of our builds. Put on one zero, their energies agreed within 0.13 meV per atom in nine of ten, but about one magnetic run in fifty ended in another state."}, "notes": ["The hull is built from a list of measured and predicted phases of these elements, in the same method. Most of those were relaxed by a learned potential and then loosely by DFT, which in a few left the potential's cell as it was.", "The formation energy leaves out zero-point energy, which matters with so much hydrogen, and in our tests those of compounds rich in N–H bonds lay 0.06 to 0.19 eV per atom below their measured enthalpies.", "The cohesive energy is relative to free atoms, and not to free molecules.", "An organic compound can lie far above the hull and still keep, since its bonds change only over high barriers.", "The groups are judged by their atoms' distances, and leave out bonds to metals.", "A label such as C1 counts that element's sites, in the structure's order.", "The formation energy is relative to graphite, H₂ molecules, O₂ molecules, N₂ molecules and Cl₂ molecules.", "Our list of phases has no other structure of this formula, so none was compared.", "In a crystal of molecules, the gap in r²SCAN+rVV10 was typically 35 to 45% narrower than by G₀W₀ in our tests."], "values": {"formation_energy_eV_per_atom": -0.24, "energy_above_hull_meV_per_atom": 491, "cohesive_energy_eV_per_atom": 4.21, "band_gap_eV": 4.39, "gap_is_direct": false, "least_direct_gap_eV": 4.41, "density_g_per_cm3": 1.63, "volume_Å3_per_atom": 9.04, "magnetic_order": "none", "covalent_groups_of_non_metals_per_formula_unit": {"C14H20N4": 1, "H2O": 2, "ClO4": 2}, "dimensions_of_bonding": 0, "is_polar": false, "nearest_neighbours_Å": {"H–O": 0.97, "H–N": 1.04, "C–H": 1.08, "C–N": 1.34, "C–C": 1.39, "O–Cl": 1.44}, "neighbours": {"C1 and C2": "1 H at 1.08 Å and 2 C at 1.39 Å (C–C–C 119°)", "C3 and C5": "1 H at 1.08 to 1.09 Å, 1 N at 1.34 Å and 1 C at 1.39 Å (N–C–C 123°)", "C4": "3 C (2 at 1.39 and 1 at 1.50 Å)", "C6 and C7": "2 H at 1.09 Å (108 to 110° apart), 1 N at 1.48 to 1.49 Å and 1 C at 1.50 to 1.51 Å (N–C–C 109 to 112°)", "H1, H3, H4, H6, H7, H8, H10 and H12": "1 C at 1.08 to 1.09 Å", "H2": "1 O at 0.97 Å, facing 1 O at 1.88 Å (O–H···O 174°)", "H5": "1 O at 0.97 Å, facing 1 O at 2.37 Å (O–H···O 131°)", "H9": "1 N at 1.04 Å, facing 1 O at 1.82 Å (N–H···O 158°)", "H11": "1 N at 1.08 Å, facing 1 N at 1.66 Å (N–H···N 171°)", "O1, O3, O4 and O5": "1 Cl at 1.44 to 1.46 Å", "O2": "2 H at 0.97 Å (105° apart)", "N1": "2 C at 1.34 Å (119° apart)", "N2": "2 H at 1.04 and 1.08 Å (110° apart) and 2 C at 1.48 and 1.49 Å (C–N–C 112°)", "Cl": "4 O (1 at 1.44, 2 at 1.45 and 1 at 1.46 Å)"}, "lowest_mixture_of_other_formulas": [{"formula": "NH4HCO3", "space_group": "Pccn", "share_of_atoms": 0.37, "formation_energy_eV_per_atom": -0.965, "structure_is_from": "the Materials Project"}, {"formula": "NH4Cl", "space_group": "P-43m", "share_of_atoms": 0.222, "formation_energy_eV_per_atom": -0.706, "structure_is_from": "the Materials Project"}, {"formula": "C", "share_of_atoms": 0.213}, {"formula": "H2O", "space_group": "R-3", "share_of_atoms": 0.167, "formation_energy_eV_per_atom": -1.067, "structure_is_from": "the Materials Project"}, {"formula": "CO2", "space_group": "Pa-3", "share_of_atoms": 0.028, "formation_energy_eV_per_atom": -1.384, "structure_is_from": "the Materials Project"}], "energy_above_that_mixture_meV_per_atom": 491}, "structure": {"cell": {"a": 7.619, "b": 8.233, "c": 8.966, "alpha": 112.52, "beta": 105.98, "gamma": 94.65}, "sites": [["C", "2i", 0.0346, 0.4457, 0.229], ["C", "2i", 0.0765, 0.7485, 0.071], ["C", "2i", 0.1062, 0.236, 0.9417], ["C", "2i", 0.1134, 0.6409, 0.9245], ["C", "2i", 0.2133, 0.4246, 0.2295], ["C", "2i", 0.3083, 0.6183, 0.9318], ["C", "2i", 0.4404, 0.9384, 0.0201], ["H", "2i", -0.0133, 0.4695, 0.6533], ["H", "2i", 0.0601, 0.8482, 0.5964], ["H", "2i", 0.1401, 0.1529, 0.8302], ["H", "2i", 0.1871, 0.8182, 0.1934], ["H", "2i", 0.2488, 0.8748, 0.5678], ["H", "2i", 0.332, 0.4906, 0.3462], ["H", "2i", 0.3076, 0.486, 0.8389], ["H", "2i", 0.3072, 0.9777, 0.0204], ["H", "2i", 0.3254, 0.7452, 0.7714], ["H", "2i", 0.3927, 0.6391, 0.0599], ["H", "2i", 0.4633, 0.2827, 0.1153], ["H", "2i", 0.5106, 0.9407, 0.1447], ["O", "2i", 0.1669, 0.0728, 0.438], ["O", "2i", 0.1834, 0.82, 0.6206], ["O", "2i", 0.2924, 0.386, 0.5651], ["O", "2i", 0.4297, 0.1849, 0.3851], ["O", "2i", 0.4603, 0.1927, 0.658], ["N", "2i", 0.2488, 0.322, 0.0887], ["N", "2i", 0.404, 0.7514, 0.8887], ["Cl", "2i", 0.3387, 0.21, 0.5114]], "relaxed_in": "r²SCAN+rVV10", "before_relaxation": {"source": "a measured one from the Crystallography Open Database", "space_group": "P-1", "cell": {"a": 7.686, "b": 8.736, "c": 8.806, "alpha": 112.2, "beta": 102.88, "gamma": 96.14}, "sites": [["C", "2i", 0.0198, 0.4238, 0.2097], ["C", "2i", 0.0755, 0.757, 0.0866], ["C", "2i", 0.102, 0.2289, 0.9255], ["C", "2i", 0.1202, 0.6584, 0.941], ["C", "2i", 0.195, 0.404, 0.2102], ["C", "2i", 0.3135, 0.6396, 0.9474], ["C", "2i", 0.441, 0.9427, 0.0238], ["H", "2i", 0.0043, 0.5081, 0.6902], ["H", "2i", 0.129, 0.859, 0.668], ["H", "2i", 0.1298, 0.1613, 0.8273], ["H", "2i", 0.1652, 0.8128, 0.1909], ["H", "2i", 0.258, 0.858, 0.58], ["H", "2i", 0.2878, 0.4607, 0.3123], ["H", "2i", 0.3127, 0.5257, 0.8696], ["H", "2i", 0.324, 0.9749, 0.023], ["H", "2i", 0.353, 0.761, 0.803], ["H", "2i", 0.3784, 0.6558, 0.0621], ["H", "2i", 0.487, 0.267, 0.111], ["H", "2i", 0.4999, 0.9542, 0.1382], ["O", "2i", 0.1678, 0.0964, 0.4553], ["O", "2i", 0.1952, 0.7991, 0.6152], ["O", "2i", 0.2938, 0.3727, 0.5751], ["O", "2i", 0.408, 0.1826, 0.3875], ["O", "2i", 0.433, 0.1956, 0.6591], ["N", "2i", 0.2381, 0.3076, 0.0716], ["N", "2i", 0.4128, 0.7645, 0.8995], ["Cl", "2i", 0.3297, 0.2104, 0.5197]]}}, "measured": ["The calculation began from the structure of COD 7217708 (Liu et al., RSC Advances, 2014, doi:10.1039/C4RA05029K)."], "notes_on_the_results": {"notes": ["DFT reaches this structure both by itself and after a learned potential has taken the relaxation's first steps. No distortion of lower symmetry was looked for, except any that an order of spins or orbitals brings, so the crystal may be unstable against one.", "Its volume ends 6% smaller than in the measured structure from which it began. The calculation leaves out thermal and zero-point expansion.", "The strongest bonds, judged by their lengths, form separate C₁₄H₂₀N₄, ClO₄ and H₂O groups, and the shortest contact between those is H–N at 1.66 Å. That joins two of one kind of part, and not parts of different kinds. Between atoms other than H it is N–N at 2.73 Å.", "No moments survive from a start with parallel spins.", "The band gap is indirect, from the zone-boundary point k = (0, 0, 0.5) to the zone-boundary point k = (0, 0.5, 0). The least direct gap lies at the zone-boundary point k = (0, 0, 0.5). Here k is in the reciprocal axes of the conventional cell."]}, "run_times": {"relaxation_and_ground_state": ["The learned potential PET-MAD, first guess at the structure, which DFT may not use (54 atoms): 55 s on 4 vCPUs (AMD EPYC).", "r²SCAN+rVV10 single point, 2 runs (54 atoms, 3×3×3 k-mesh, spin-polarised): 17 s each on 16 vCPUs.", "r²SCAN+rVV10 relaxation, 4 runs (54 atoms): from 21 s (12 k-points, 12 steps) to 49 s (3×3×3 k-mesh, 17 steps) on 16 vCPUs (AMD EPYC), summing to 2.2 min.", "r²SCAN+rVV10 single point with band energies, 2 runs (54 atoms, 3×3×3 k-mesh): 12 s (bands at 29 k-points) and 25 s (bands at 92 k-points) on 16 vCPUs (AMD EPYC).", "Together these used 59 vCPU-minutes."]}}